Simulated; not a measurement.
{"formula": "K2Cu2PaSe4", "space_group": "C2/m", "property": "altermagnetism and spin splitting", "method": {"name": "r²SCAN+rVV10", "program": "dft", "known_error": "Its classing of a given order agreed with a second analysis for all 137 antiferromagnets in our tests, so it is as sure as the calculated order and structure."}, "notes": ["These values belong to the calculated collinear order, which may well not be the real one, and another order would have others.", "The values leave out spin–orbit coupling.", "The remaining notes are on the crystal's structure and ground state.", "Few compounds of Pa have been made, so a missing competing phase is likelier than usual.", "A partly filled 5f shell has several states in r²SCAN, and a calculation can end in one that is up to 0.1 eV per atom above the lowest, with another gap and another ranking of the magnetic orders.", "The moments on protactinium are the spins alone, without the orbital moment, which opposes the spin and is usually as large or larger. The real moments on protactinium, and their order, may be quite different, or they may vanish.", "r²SCAN puts the filled 5f levels of protactinium too high and the empty ones too low, so the real gap may be much wider than r²SCAN's.", "With spin–orbit coupling a gap in r²SCAN+rVV10 is usually too narrow, so it needn't be nearer the real one than the gap without.", "r²SCAN+rVV10 can choose the wrong magnetic order, or give one to a crystal that really has none."], "caution": "The crystal's structure or ground state is in some doubt; see the notes after the results.", "structure": {"cell": {"a": 14.848, "b": 4.097, "c": 7.801, "beta": 109.84}, "sites": [["K", "4i", 0.1366, 0, 0.5635], ["Cu", "4i", 0.3173, 0, 0.0092], ["Pa", "2a", 0, 0, 0], ["Se", "4i", 0.2024, 0, 0.1826], ["Se", "4i", 0.4782, 0, 0.2419]], "relaxed_in": "r²SCAN+rVV10", "starting_structure": "a calculated one from the Alexandria database"}, "values": {"is_altermagnet": false, "largest_spin_moment_within_a_sphere_μB": 0.97}, "ground_state": {"method": "r²SCAN+rVV10", "program": "dft", "energy_above_hull_meV_per_atom": 7, "magnetic_order": "antiferromagnetic"}, "notes_on_the_results": {"notes": ["In the calculated order, spins are opposed in all of the Pa–Pa pairs at 4.10 Å. The real crystal's pattern can be another.", "It isn't an altermagnet, since a translation takes one spin's atoms to the other's, which makes the two spins' bands the same at every k-point. None of the orders that were searched is one.", "The remaining notes are on the crystal's structure and ground state.", "Against the structure on which the magnetic orders were first compared, the lowest one's relaxation strains the crystal by up to 2.3% and shifts atoms by up to 0.04 Å.", "The ground state's band edges weren't searched for again with spin–orbit coupling, so its gap with that may be too wide."]}}